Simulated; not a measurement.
{"formula": "BaBe2SnCl8", "space_group": "R-3", "property": "Bader charges", "method": {"name": "r²SCAN+rVV10, with Bader's analysis of the density", "program": "our DFT code", "known_error": "In our tests on over 100 crystals, our DFT code's and VASP's mean charges of an element differed by 0.01 e in the median, and by about 0.3 e at most, in perchlorates, where our DFT code's match a calculation with all the electrons."}, "notes": ["A Bader charge is not an oxidation state: in a salt it's usually smaller, and in an alloy it also counts how the atoms share the space.", "Our own script averages the atoms' charges, and gives any maximum of the density on a bond between two like atoms of a non-metal or metalloid to those atoms.", "The values leave out spin–orbit coupling.", "The remaining notes are on the crystal's structure and ground state.", "The gap of a halide in r²SCAN+rVV10 is typically 25 to 35% too narrow, by our tests.", "With spin–orbit coupling a gap in r²SCAN+rVV10 is usually too narrow, so it needn't be nearer the real one than the gap without."], "values": {"mean_charges_e": {"Ba": 1.67, "Be": 1.72, "Sn": 1.4, "Cl": -0.81}, "mean_basin_volumes_Å3": {"Ba": 27.4, "Be": 1.8, "Sn": 22.1, "Cl": 29.0}}, "structure": {"cell": {"a": 6.132, "c": 26.258}, "sites": [["Ba", "3a", 0, 0, 0], ["Be", "6c", 0, 0, 0.2555], ["Sn", "3b", 0, 0, 0.5], ["Cl", "6c", 0, 0, 0.3317], ["Cl", "18f", 0.0031, 0.3762, 0.4359]], "relaxed_in": "r²SCAN+rVV10", "starting_structure": "a calculated one from the Alexandria database"}, "ground_state": {"method": "r²SCAN+rVV10", "program": "our DFT code", "energy_above_hull_meV_per_atom": 22, "magnetic_order": "none"}, "run_times": {"this_property": ["Our DFT code, r²SCAN+rVV10 single point with Bader charges (12 atoms, 196 k-points): 9 s on 16 vCPUs (Intel Xeon)."]}}